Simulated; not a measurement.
{"formula": "MoP4", "space_group": "C2/c", "property": "plasma frequency and Fermi velocity", "method": {"name": "r²SCAN", "program": "The DFT code and BoltzTraP2 26.3.1", "known_error": "In our tests on 28 metals, its plasma frequencies missed the measured ones by 13% in the median and were mostly too high, most of all in the magnets Fe and FeSn, at 1.7 and 2.6 times the measured."}, "notes": ["BoltzTraP2 interpolated the bands from 2816 irreducible k-points. The sums over the Fermi surface are at 300 K, without spin–orbit coupling. The plasma frequency is Drude's, unscreened. All electrons are taken to have one mean free path λ, which isn't calculated. Correlations that make electrons heavier are left out.", "The remaining notes are on the crystal's structure and ground state.", "The measured crystal that matches it was made under high pressure, and may be only metastable at normal pressure."], "caution": "Some of these results are doubtful; see the notes after them.", "values": {"plasma_frequency_eV": 0.95, "rms_fermi_velocity_1e5_m_per_s": 3.16, "resistivity_times_mean_free_path_1e-16_ohm_m2": 179, "lowest_plasma_frequency_eV": 0.84, "highest_plasma_frequency_eV": 1.0, "resistivity_times_mean_free_path_along_best_axis_1e-16_ohm_m2": 163, "resistivity_times_mean_free_path_along_worst_axis_1e-16_ohm_m2": 212}, "structure": {"cell": {"a": 5.324, "b": 11.167, "c": 5.861, "beta": 110.79}, "sites": [["Mo", "4e", 0, 0.0595, 0.25], ["P", "8f", 0.222, 0.2769, 0.811], ["P", "8f", 0.2207, 0.4064, 0.3164]], "relaxed_in": "r²SCAN", "starting_structure": "a measured one from the Crystallography Open Database"}, "ground_state": {"method": "r²SCAN", "program": "dft", "energy_above_hull_meV_per_atom": 0, "magnetic_order": "none"}, "notes_on_the_results": {"notes": ["The plasma frequency is 1.00 eV along b, 1.00 at 30° from the normal to the ab plane and 0.84 at 30° from a, with a root mean square of 0.95.", "The resistivity times λ is 163 × 10⁻¹⁶ Ω m² at 30° from the normal to the ab plane, 170 along b and 212 at 30° from a, with a harmonic mean of 179.", "In this method it has few carriers, whose number rests on a slight overlap of the bands, so these figures are only rough."]}, "run_times": {"this_property": ["r²SCAN single point with band energies, 8 runs (10 atoms, 288 k-points): from 6 s (bands at 159 k-points) to 33 s (bands at 1,408 k-points) on 16 vCPUs, summing to 1.9 min.", "BoltzTraP2, band interpolation and Boltzmann transport, 4 runs (10 atoms, 4 bands): from 2 s (159 irreducible k-points) to 34 s (2,816 irreducible k-points) on 4 vCPUs (Intel Xeon), summing to 44 s.", "Together these used 33 vCPU-minutes."]}}